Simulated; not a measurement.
{"formula": "Cs2TlCoF6", "space_group": "Immm", "property": "refractive index and optical absorption", "method": {"name": "r²SCAN+U by independent particles, moved to HSE06's gap, without excitons, local fields, phonons or spin–orbit coupling", "program": "dft", "known_error": "We have no test on magnets, and in our tests on 54 other crystals with direct gaps over 1.2 eV, it missed the refractive index measured below the gap by 3% on average."}, "notes": ["In a magnet one shift for all transitions is crude, and those within an ion's own shell, which colour many such crystals, are missing. If p, d or f levels of Tl form a band edge, spin–orbit coupling mixes them, which can brighten a weak or forbidden transition, though not one that parity forbids, and can shrink the spread between polarisations.", "The onsets share the error of HSE06's gap. In our tests on 44 magnetic insulators of 3d metals, HSE06 missed the measured gap, mostly an edge of absorption, by 0.7 eV on average, and was usually too wide.", "The remaining notes are on the crystal's structure and ground state.", "In our tests on five chlorides and bromides, the gap in r²SCAN with a U was up to 1.5 eV too narrow. We have tested no fluoride, whose gap may be several eV too narrow.", "r²SCAN+U can choose the wrong magnetic order, or give one to a crystal that really has none.", "With a U, an order of the d orbitals can distort a crystal far more than it really does."], "caution": "Some of these results are doubtful; see the notes after them.", "values": {"refractive_index_at_long_wavelengths": 1.7, "electronic_permittivity": 2.9, "refractive_index_at_589_nm": 1.76, "refractive_index_at_589_nm_by_polarisation": {"along a": 1.76, "along b": 1.76, "along c": 1.77}, "abbe_number": null, "onset_of_direct_absorption_at_1_per_μm_eV": 2.68, "onset_above_band_gap_eV": 0.03, "onset_of_direct_absorption_at_10_per_μm_eV": 3.83, "direct_absorption_at_589_nm_per_μm": 0, "efficiency_of_an_ideal_solar_cell_0.5_μm_thick_by_direct_absorption_percent": 8.7}, "structure": {"cell": {"a": 6.451, "b": 6.485, "c": 9.201}, "sites": [["Cs", "4i", 0, 0, 0.2504], ["Tl", "2b", 0, 0.5, 0.5], ["Co", "2d", 0.5, 0, 0.5], ["F", "4j", 0.5, 0, 0.2877], ["F", "8n", 0.2066, 0.2878, 0]], "relaxed_in": "r²SCAN+U (U = 2.3 eV on Co)", "starting_structure": "a calculated one from the Materials Project"}, "ground_state": {"method": "r²SCAN+U", "program": "dft", "energy_above_hull_meV_per_atom": 21, "magnetic_order": "antiferromagnetic"}, "notes_on_the_results": {"notes": ["Every transition is moved up by 1.11 eV, which makes the least direct gap 2.67 eV, as in HSE06. The band gap in HSE06 is 2.65 eV, and without phonons nothing is absorbed between the two.", "The transition across r²SCAN+U's least direct gap is weak: its Kane energy 2|p|²/m is 0.11 eV, as a mean over polarisations (0.00 along a, 0.12 along b and 0.20 along c). No transition at that point up to 3.0 eV higher has a mean Kane energy of 1 eV.", "Some polarisation reaches 1 per μm at 2.67 eV, and at 2.87 eV all of them do, a spread of 0.20 eV. By axis, it is first reached at 2.77 eV along a, 2.69 eV along b and 2.67 eV along c.", "Up to 10 eV, the mean ε₂, smoothed by 0.1 eV, has 7 peaks, of which the lowest in energy and the most prominent are 0.60 at 2.9 eV, 1.4 at 4.0 eV, 2.1 at 5.1 eV and 4.2 at 7.5 eV.", "The mean index rises by 0.0873 from 656 to 486 nm, for an Abbe number of 8.8, which doesn't count, since the crystal absorbs at or near those wavelengths.", "Sunlight (AM1.5G) offers 4.5 mA/cm² above the band gap of 2.65 eV, of which a film 500 nm thick on a mirror, with no reflection at its front, absorbs 4.0. With only the radiative loss of a perfect absorber with that gap, a film's efficiency would be 8.7%.", "The order of its spins splits polarisations that the given structure makes alike, so the spread of the onsets is unsure, and the birefringence may owe something to that order.", "The remaining notes are on the crystal's structure and ground state.", "The crystal's structure is within 0.1 Å of space group Fm-3m.", "The crystal's relaxation began in space group Fm-3m with 10 atoms in the primitive cell, and didn't keep that symmetry."]}, "run_times": {"this_property": ["HSE06 single point with band energies (20 atoms, 24 k-points, bands at 4 k-points, spin-polarised): 66 s on 16 vCPUs (Intel Xeon).", "r²SCAN+U single point with independent-particle optics (20 atoms, 108 k-points, 175 bands, k·p interpolation between the k-points, spin-polarised): 1.7 min on 16 vCPUs (Intel Xeon).", "r²SCAN+U single point with independent-particle optics (20 atoms, 108 k-points, 1 k-point for the optics, 42 empty bands, spin-polarised): 35 s on 16 vCPUs (Intel Xeon).", "Together these used 55 vCPU-minutes."]}}